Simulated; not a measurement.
{"conductor": "NbAs (TaAs type)", "space_group": "I4_1md (109)", "shape": "a free-standing (001) film whose faces are the two unlike sides of one cut, with the upper ending in Nb", "atoms_in_the_bare_cut's_repeat": "Nb2As2", "cover_on_the_upper_face": "N", "nominal_thickness_nm_at_r²SCAN's_lattice": 0.59, "series": ["The (001) films of NbAs (TaAs type) whose faces are the two unlike sides of one cut, with the upper ending in Nb, with N on the upper face", "Covers on the 0.59 nm (001) film of NbAs (TaAs type) whose faces are the two unlike sides of one cut, with the upper ending in Nb"], "about": "The ballistic conductance counts the channels that are open along the current, with the atoms at rest. It's the most that this perfect periodic structure could pass, with ideal contacts, and isn't a resistivity: a real line conducts far less once it's longer than a mean free path, and roughness can scatter its surface's states most.", "method": "Plane-wave PAW DFT in VASP, in r²SCAN, PBEsol, RPBE and PBEsol+SOC, at 450 eV, with the datasets N, As and Nb_pv, about 13 Å of vacuum and no dipole correction. The structure is r²SCAN's, and in PBEsol and RPBE it's scaled evenly to that method's own bulk volume, without being relaxed again. PBEsol+SOC adds spin–orbit coupling to PBEsol's converged potential, without further self-consistency. The self-consistent run, which gives the work function, has a Gaussian smearing of 0.06 eV, and k-points that span 60 Å or more. In its fixed potential we took the bands and their slopes at 2161 k-points in r²SCAN, on a mesh that is 3 times as fine near the Fermi level. Our own script then continued each level linearly across its cell of that mesh, found the chemical potential at 300 K, and averaged the number of open channels over the electrons' energies. The bulk's values are calculated likewise, along the same direction, with our tests' finer mesh and shorter step, which may still leave them a few per cent too high. The nominal thickness is that of a layer that holds the conductor's atoms at the bulk's mean volume for an atom. The adsorption energy is over the bare film and half of a molecule of N2, at 0 K and with no zero-point energy, so a negative one binds. 1 fΩ m² is 10⁻¹⁵ Ω m², and one quantum is 77.5 µS.", "structure_found_by": "It's a flat cut through the crystal. It keeps r²SCAN's bulk lattice along its plane, in the shortest repeat. PBEsol relaxed all its atoms, both as cut and from a shaken start with no symmetry. The shaken one ended no lower, to within 4 meV, so r²SCAN then relaxed the other. Longer repeats and other packings weren't searched, so it needn't be the lowest form, and a real film might reconstruct or break up. One N atom in each repeat was then set on the upper face at 6 places in turn, and the whole film was shaken and relaxed in PBEsol. Those ended up to 0.07 eV apart, and r²SCAN relaxed the lowest, in any symmetry that it nearly had and that cost it no energy. It did the same for the next that was over 0.02 eV higher, and this is the lower of the two. Other coverages, other orders and starts beneath the face weren't tried. The cover has one atom in each repeat of the bare film, or 8.3 per nm². It's perfectly ordered, so it changes the bands but scatters nothing. Its atoms lie 3.5 Å apart, in rows that are 3.5 Å apart and run at 0° to [010] and 90° to [100]. r²SCAN's relaxation has 0.1 eV of smearing, and k-points that span 40 Å or more. With those it also tried a start with parallel moments and one with mixed signs. No moment of 0.1 μB stayed that lowers the cell by 3 meV, so the final runs start with no spin. The bare film, with which it's compared, is magnetic.", "tests": "Our sums gave free electrons' exact conductance within 1% in one, two and three dimensions, but they can miscount at a node or a small gap, usually upwards, unless the mesh there is very fine. Several metals' bulk conductances are within about 1% of those that a second code, our DFT code, gave by another method, and CoSi's and CuAl2's within 3%. A finer mesh moved most tested bulks' by at most about 1%. In seven films, of Cu, Ru, Mo, NiAl, MoP, CoSi and NbAs, a cutoff of 600 eV, 5 Å more vacuum, denser k-points or a finer mesh for the bands moved r²SCAN's conductance by at most 1.1%, its excess energy by 0.4% and its work function by 0.03 eV (0.7%). ", "lab_check": "The conductance hasn't been checked against measurements. The work functions missed our check, on 24 clean faces of ten elements, in films of 1.5 nm or more, against Derry, Kern and Worth's recommended values (as arXiv:1902.07811 quotes them). On average r²SCAN's were 0.28 eV (5.9%) off, PBEsol's 0.20 eV (4.2%) and RPBE's 0.41 eV (8.7%), mostly too low, where our mark was 5%. Their changes between faces were 38 to 43% off, against a mark of 35%, though about 89% had the right sign.", "doubts": ["Some of these results are doubtful; see the notes after them."], "results": {"r²SCAN": {"ballistic_conductance_along": {"[010]": {"in_quanta_of_2e2_over_h_per_nm_of_width": 5.99, "per_area_of_the_cross_section_per_fOhm_m2": 0.788, "the_bulk's_per_fOhm_m2": 0.0468, "over_the_bulk's": 16.8, "over_the_bare_film's": 2.23, "quanta_with_the_chemical_potential_shifted_by_eV": {"-0.2": 6.23, "-0.1": 7.14, "+0.1": 4.46, "+0.2": 3.54}, "conductivity_over_the_bulk's_if_all_states_had_one_lifetime": 12.7}, "[100]": {"in_quanta_of_2e2_over_h_per_nm_of_width": 5.07, "per_area_of_the_cross_section_per_fOhm_m2": 0.667, "the_bulk's_per_fOhm_m2": 0.0468, "over_the_bulk's": 14.3, "over_the_bare_film's": 2.21, "quanta_with_the_chemical_potential_shifted_by_eV": {"-0.2": 5.14, "-0.1": 5.84, "+0.1": 3.93, "+0.2": 3.27}, "conductivity_over_the_bulk's_if_all_states_had_one_lifetime": 8.16}}, "density_of_states_at_the_chemical_potential_per_eV_and_atom_of_the_conductor": 1.1, "the_bulk's_density_of_states": 0.0445, "mean_of_the_two_faces'_work_functions_eV": 5.91, "adsorption_energy_eV_per_atom": -0.65}, "PBEsol": {"lengths_scaled_by": 0.9915, "ballistic_conductance_along": {"[010]": {"in_quanta_of_2e2_over_h_per_nm_of_width": 5.88, "per_area_of_the_cross_section_per_fOhm_m2": 0.779, "the_bulk's_per_fOhm_m2": 0.0501, "over_the_bulk's": 15.6, "over_the_bare_film's": 1.25, "quanta_with_the_chemical_potential_shifted_by_eV": {"-0.2": 6.21, "-0.1": 6.88, "+0.1": 4.8, "+0.2": 3.87}, "conductivity_over_the_bulk's_if_all_states_had_one_lifetime": 11.4}, "[100]": {"in_quanta_of_2e2_over_h_per_nm_of_width": 5.25, "per_area_of_the_cross_section_per_fOhm_m2": 0.696, "the_bulk's_per_fOhm_m2": 0.0501, "over_the_bulk's": 13.9, "over_the_bare_film's": 1.34, "quanta_with_the_chemical_potential_shifted_by_eV": {"-0.2": 5.07, "-0.1": 5.93, "+0.1": 4.02, "+0.2": 3.22}, "conductivity_over_the_bulk's_if_all_states_had_one_lifetime": 7.86}}, "density_of_states_at_the_chemical_potential_per_eV_and_atom_of_the_conductor": 1.15, "the_bulk's_density_of_states": 0.0483, "mean_of_the_two_faces'_work_functions_eV": 5.77, "adsorption_energy_eV_per_atom": -0.87}, "RPBE": {"lengths_scaled_by": 1.0074, "ballistic_conductance_along": {"[010]": {"in_quanta_of_2e2_over_h_per_nm_of_width": 5.88, "per_area_of_the_cross_section_per_fOhm_m2": 0.767, "the_bulk's_per_fOhm_m2": 0.0495, "over_the_bulk's": 15.5, "over_the_bare_film's": 1.65, "quanta_with_the_chemical_potential_shifted_by_eV": {"-0.2": 6.15, "-0.1": 6.87, "+0.1": 4.51, "+0.2": 3.56}, "conductivity_over_the_bulk's_if_all_states_had_one_lifetime": 11.9}, "[100]": {"in_quanta_of_2e2_over_h_per_nm_of_width": 5.14, "per_area_of_the_cross_section_per_fOhm_m2": 0.672, "the_bulk's_per_fOhm_m2": 0.0495, "over_the_bulk's": 13.6, "over_the_bare_film's": 1.88, "quanta_with_the_chemical_potential_shifted_by_eV": {"-0.2": 5.13, "-0.1": 5.81, "+0.1": 3.85, "+0.2": 3.12}, "conductivity_over_the_bulk's_if_all_states_had_one_lifetime": 7.75}}, "density_of_states_at_the_chemical_potential_per_eV_and_atom_of_the_conductor": 1.22, "the_bulk's_density_of_states": 0.0529, "mean_of_the_two_faces'_work_functions_eV": 5.62, "adsorption_energy_eV_per_atom": -0.43}, "PBEsol+SOC": {"lengths_scaled_by": 0.9915, "ballistic_conductance_along": {"[010]": {"in_quanta_of_2e2_over_h_per_nm_of_width": 5.88, "per_area_of_the_cross_section_per_fOhm_m2": 0.78, "the_bulk's_per_fOhm_m2": 0.0419, "over_the_bulk's": 18.6, "quanta_with_the_chemical_potential_shifted_by_eV": {"-0.2": 6.1, "-0.1": 6.59, "+0.1": 4.73, "+0.2": 3.85}, "conductivity_over_the_bulk's_if_all_states_had_one_lifetime": 15.1}, "[100]": {"in_quanta_of_2e2_over_h_per_nm_of_width": 5.25, "per_area_of_the_cross_section_per_fOhm_m2": 0.697, "the_bulk's_per_fOhm_m2": 0.0419, "over_the_bulk's": 16.6, "quanta_with_the_chemical_potential_shifted_by_eV": {"-0.2": 4.99, "-0.1": 5.71, "+0.1": 3.99, "+0.2": 3.18}, "conductivity_over_the_bulk's_if_all_states_had_one_lifetime": 10.4}}, "density_of_states_at_the_chemical_potential_per_eV_and_atom_of_the_conductor": 1.16, "the_bulk's_density_of_states": 0.0473}}, "agreement_on_the_conductance_per_area": {"[010]": {"range_across_methods_as_percent_of_their_mean": 3, "it_is": "above the bulk's in every method"}, "[100]": {"range_across_methods_as_percent_of_their_mean": 4, "it_is": "above the bulk's in every method"}}, "inside_the_film": {"about": "In r²SCAN. The shares of the conductance along [010] weigh each state by its projections on the atoms' spheres, which favour d orbitals.", "layers": 4, "spacings_of_the_top_layers_in_the_bulk_and_here_A": [[0.968, 1.227], [1.978, 1.93], [0.968, 0.984]], "the_cover": {"atoms_per_nm2": 8.3, "height_over_the_conductor's_highest_atom_A": 0.96, "bonds_within_1.25_times_its_shortest_A": {"Nb": [1.98, 1.98]}, "percent_of_the_conductance": 11.4}, "percent_of_the_conductance_by_layer_from_the_top": [["Nb", 22.8], ["As", 11.3], ["Nb", 37.3], ["As", 17.2]]}, "structure_in_r²SCAN": {"repeat_A": [[3.4692, 0.0, 0.0], [0.0, 3.4692, 0.0]], "currents'_directions": {"[010]": [1.0, 0.0, 0.0], "[100]": [0.0, -1.0, 0.0]}, "atoms_A": [["As", 1.751, 0.352, 7.579], ["Nb", 0.017, 2.086, 8.563], ["As", 1.751, 2.086, 10.493], ["Nb", 0.017, 0.352, 11.72], ["N", 0.017, -1.383, 12.682]]}, "notes_on_the_results": {"doubts": ["Of the bare film. It has moments in r²SCAN, unlike the bulk in these runs. r²SCAN tends to overestimate a metal's moments, so they may be too large or spurious."]}, "run_times": ["r²SCAN relaxation of a bulk crystal, in VASP, 2 runs (4 atoms): 49 to 277 s each on 16 vCPUs (AMD EPYC).", "r²SCAN bands of a bulk crystal, in VASP (4 atoms): 8,225 s on 32 vCPUs (AMD EPYC).", "PBEsol relaxation of a bulk crystal, in VASP, 2 runs (4 atoms): 22 to 97 s each on 16 vCPUs (AMD EPYC, Intel Xeon).", "PBEsol bands of a bulk crystal, in VASP (4 atoms): 2,937 s on 32 vCPUs (AMD EPYC).", "RPBE relaxation of a bulk crystal, in VASP, 2 runs (4 atoms): 27 to 112 s each on 16 vCPUs (AMD EPYC, Intel Xeon).", "RPBE bands of a bulk crystal, in VASP (4 atoms): 5,113 s on 32 vCPUs (AMD EPYC).", "PBEsol bands with spin–orbit coupling of a bulk crystal, in VASP (4 atoms): 16,429 s on 32 vCPUs (AMD EPYC).", "PBEsol relaxation of a film, in VASP, 10 runs (4 to 5 atoms): 26 to 422 s each on 16 vCPUs (AMD EPYC, Intel Xeon).", "r²SCAN relaxation of a film, in VASP, 4 runs (4 to 5 atoms): 277 to 971 s each on 16 vCPUs (AMD EPYC, Intel Xeon).", "r²SCAN single point of a film, in VASP, 8 runs (4 to 5 atoms): 171 to 384 s each on 16 vCPUs (AMD EPYC, Intel Xeon).", "r²SCAN bands of a film, in VASP, 2 runs (4 to 5 atoms): 2,483 to 5,509 s each on 16 vCPUs (AMD EPYC, Intel Xeon).", "r²SCAN single point of a bulk crystal, in VASP (4 atoms): 92 s on 16 vCPUs (AMD EPYC).", "PBEsol bands of a film, in VASP, 2 runs (4 to 5 atoms): 1,119 to 2,624 s each on 16 vCPUs (AMD EPYC).", "PBEsol single point of a film, in VASP, 2 runs (4 atoms): 115 to 137 s each on 16 vCPUs (AMD EPYC).", "PBEsol single point of a bulk crystal, in VASP (4 atoms): 50 s on 16 vCPUs (AMD EPYC).", "RPBE bands of a film, in VASP, 2 runs (4 to 5 atoms): 976 to 2,217 s each on 16 vCPUs (AMD EPYC, Intel Xeon).", "RPBE single point of a film, in VASP, 2 runs (4 atoms): 123 to 158 s each on 16 vCPUs (AMD EPYC).", "RPBE single point of a bulk crystal, in VASP (4 atoms): 41 s on 16 vCPUs (AMD EPYC).", "PBEsol relaxation of a film, in VASP, which ended unfinished, 2 runs (5 atoms): 552 to 566 s each on 16 vCPUs (AMD EPYC).", "r²SCAN relaxation of a molecule, in VASP, 2 runs (2 atoms): 21 to 35 s each on 16 vCPUs (AMD EPYC).", "r²SCAN single point of a molecule, in VASP (2 atoms): 20 s on 16 vCPUs (AMD EPYC).", "PBEsol relaxation of a molecule, in VASP, 2 runs (2 atoms): 8 to 25 s each on 16 vCPUs (AMD EPYC, Intel Xeon).", "PBEsol single point of a molecule, in VASP (2 atoms): 11 s on 16 vCPUs (AMD EPYC).", "RPBE relaxation of a molecule, in VASP, 2 runs (2 atoms): 7 to 18 s each on 16 vCPUs (AMD EPYC, Intel Xeon).", "RPBE single point of a molecule, in VASP (2 atoms): 19 s on 16 vCPUs (AMD EPYC).", "PBEsol bands with spin–orbit coupling of a film, in VASP (5 atoms): 5,534 s on 16 vCPUs (AMD EPYC)."]}